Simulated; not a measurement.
{"formula": "YN", "space_group": "Fm-3m", "property": "relaxed structure and ground state", "method": {"name": "LDA", "program": "dft", "in_general": "The crystal is relaxed with density functional theory in a plane-wave PAW code, using LDA, the local density approximation, with spin. DFT starts from a learned potential's guess (PET-MAD or PET-OMat) where that lies near the starting structure, and from the starting structure too where the guess goes far. A few collinear magnetic orders are tried wherever a moment survives, and the relaxation keeps the starting symmetry unless such an order lowers it. All this is at 0 K, for perfectly ordered crystals, without zero-point energy, spin–orbit coupling, a Hubbard U or long-range dispersion forces.", "caveats": ["Its PAW files were made for PBE, and in tests two programs' LDA formation energies typically differed by 0.01 eV per atom, and by 0.02 in oxides."]}, "structure": {"cell": {"a": 4.82}, "sites": [["Y", "4a", 0, 0, 0], ["N", "4b", 0.5, 0.5, 0.5]], "relaxed_in": "LDA", "starting_structure": "a measured one from the Crystallography Open Database", "before_relaxation": {"space_group": "Fm-3m", "cell": {"a": 4.894}, "sites": [["Y", "4a", 0, 0, 0], ["N", "4b", 0.5, 0.5, 0.5]]}}, "values": {"volume_Å3_per_atom": 14.0, "density_g_per_cm3": 6.1, "formation_energy_eV_per_atom": -2.055, "band_gap_eV": 0.0, "magnetic_order": "none"}, "measured": ["Measured at an unlisted temperature: a = 4.894 Å (High Temperatures-High Pressures 22, 453, 1990; COD 1538753). The relaxed volume is 4.5% smaller."], "notes_on_the_results": {"notes": ["Relaxed YN: space group Fm-3m, 2 atoms in the primitive cell, 14.00 Å³ per atom, 6.10 g/cm³", "Neighbours: Y has 6 N at 2.41 Å and 12 Y at 3.41 Å [YN₆ octahedron]. N has 6 Y at 2.41 Å.", "Formation energy: −2.055 eV per atom, from hcp Y (space group P6_3/mmc) and N₂ molecules.", "Magnetism: no moments. No lower state came from starting with parallel spins.", "Band gap (LDA): none, or under 0.05 eV, as the valence and conduction bands touch or nearly do. They are at most 0.03 eV apart, and the search goes no further. The density of states at the Fermi level, averaged over about 0.1 eV, is under 0.02 per eV per atom."]}, "run_times": {"this_calculation": ["LDA single point, 4 runs (2 atoms): from 1 s (7×7×7 k-mesh, spin-polarised) to 2 s (12×12×12 k-mesh, spin-polarised, light settings) on 4 vCPUs (AMD EPYC), summing to 5 s.", "LDA relaxation, 3 runs (2 atoms, 4 steps): from 2 s (9×9×9 k-mesh) to 6 s (20×20×20 k-mesh) on 4 vCPUs (AMD EPYC), summing to 12 s.", "LDA single point with band energies, 3 runs (2 atoms, 12×12×12 k-mesh): from 1 s (bands at 232 k-points) to 2 s (bands at 756 k-points) on 4 vCPUs (AMD EPYC), summing to 4 s.", "Together these used 84 vCPU-seconds."]}}